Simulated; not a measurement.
{"formula": "W3B", "space_group": "Cmcm", "property": "orbital make-up of the electronic states", "method": {"name": "r²SCAN, with Löwdin's projections of the states", "program": "our DFT code", "known_error": "In our tests on 61 crystals, our DFT code and VASP agreed within 0.05 eV on a centre and 1 point on a share nine times in ten, but another choice of orbitals often changes a share by 10 to 60% of itself, and typically moves a centre by 0.1 eV, or by 0.3 for an early metal's d and 0.7 for a metal's p."}, "notes": ["Our DFT code projects the states on free atoms' orbitals, made orthogonal by Löwdin's method, and our own script averages over energy, so counts and shares are approximate.", "A shell's centre is the mean energy of the middle 80% of its filled states, over all its element's atoms, and its marks are the means around their 10% and 90% points. Its count includes its share of the bonds, so a formally empty shell has one too.", "Energies are from the Fermi level, and states are counted down to −17 eV. A shell may have gaps between its marks, so its centre is a mean and needn't be a level. Weight in a distant band can pull a mark far out, and the centre too.", "Densities of states are of both spins, and are converged to about 5%, except beside narrow peaks and in dips. Those at the Fermi level are averaged over about 0.1 eV, so beside a steep edge they take in its tail.", "The rest of the states lies in shells that aren't named, such as most elements' outer s, or in no orbital, as between the atoms. Most metals' empty p shells aren't projected on, so their neighbours' counts and shares take in part of that weight.", "These states are calculated without spin–orbit coupling, which would split W 5d."], "values": {"filled_shells": {"W 5d": {"electrons_per_atom": 4.9, "centre_eV": -3.21, "lower_mark_eV": -6.4, "upper_mark_eV": -0.9}, "B 2p": {"electrons_per_atom": 2.7, "centre_eV": -4.48, "lower_mark_eV": -7.0, "upper_mark_eV": -1.9}}, "states_at_the_fermi_level_per_eV_per_atom": 0.49, "mean_states_per_eV_per_atom_in_ranges_from_the_fermi_level": {"−1.5 to 0 eV": 0.51, "−0.3 to 0 eV": 0.47, "0 to 0.3 eV": 0.52, "0 to 1.5 eV": 0.49}, "shares_at_the_fermi_level_percent": {"W 5d": 91, "B 2p": 3, "the rest": 6}, "states_at_the_fermi_level_per_eV_per_atom_of_its_element": {"W 5d": 0.59, "B 2p": 0.067}}, "structure": {"cell": {"a": 3.122, "b": 9.219, "c": 7.377}, "sites": [["W", "4c", 0, 0.0607, 0.25], ["W", "8f", 0, 0.356, 0.0573], ["B", "4c", 0, 0.7559, 0.25]], "relaxed_in": "r²SCAN", "starting_structure": "a calculated one from the Alexandria database"}, "ground_state": {"method": "r²SCAN", "program": "our DFT code", "energy_above_hull_meV_per_atom": 77, "magnetic_order": "none"}, "notes_on_the_results": {"notes": ["Within 1.5 eV of the Fermi level the density of states, per eV and atom and averaged over about 0.1 eV, is highest (0.61) at +1.40 eV. Within 1.5 eV of the Fermi level it is lowest (0.38) at +1.10 eV."]}, "run_times": {"this_property": ["Our DFT code, r²SCAN single point with density of states (8 atoms, 720 k-points, 4,356-point k-mesh for the density of states): 23 s on 16 vCPUs (AMD EPYC)."]}}